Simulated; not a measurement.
{"material": "amorphous Al₀.₅Mg₀.₅O₁.₀₇N₀.₁₂ on 4H-SiC", "family": "amorphous insulators on GaN and silicon carbide", "design": {"channel": "4H-SiC", "host": "Al", "guest": "Mg", "share": 0.5, "nitrogen": 0.1}, "what": "one periodic stack of amorphous Al₀.₅Mg₀.₅O₁.₀₇N₀.₁₂ and 4H-SiC(0001), with two interfaces", "formula": "Al28Mg28C120H24N8O70Si120", "method": "Quenched from the melt with the learned potential PET-MAD, and partly relaxed in r²SCAN with the channel's inner planes held. The barriers use this stack's line-up, HSE06 edges for the channel, and dielectric-dependent PBE0 edges for the vibrating glass. The channel is two mirrored halves, whose backs are capped with hydrogen and face each other across a gap.", "check_against_measurements": {"summary": "Barriers for holes were compared with 18 photoemission values from three groups, mostly of simple oxides on GaN. A change of insulator within one group's values was 0.63 eV off, against 1.03 eV for predicting no change, but among the metal oxides alone it was hardly better than predicting no change. Barriers for electrons failed the same check (1.6 eV off, no better than no change), and oxynitrides, the interface's own dipole and the other properties are unchecked.", "properties": {"barrier for holes": {"bar": "missed, with an error in a change of 0.63 eV, where 0.5 was allowed and predicting no change gives 1.03", "least_change_taken_as_resolved": "0.65 eV"}}, "failed": {"barrier for electrons": "an error in a change of 1.63 eV, against a bar of 0.50 and 1.60 for predicting no change"}}, "known_limit": "Against 12 measured cases on GaN and SiC, ten of this method's conduction edges were within about 0.8 eV, as often high as low. MgO's was about 3 eV too low, and that of an oxide of Al and Ti 1.5 eV too high. So a change in the barrier for electrons between insulators was no better than predicting none.", "caveats": ["By our own rule, a cell is partly crystallised if its cations' strongest Bragg peak is over half a perfect crystal's. Glassy ones have 0.15 to 0.4 of it, and some lie between.", "The hybrid's gaps of these glasses can miss those of real films by about 2 eV either way. Silica's is 9.9 eV against a measured 8.9 (Afanas'ev and Stesmans, 2000), and MgO's barriers on GaN are 2.3 eV for holes and 0.1 for electrons, against a measured 1.2 and 2.8 (Supardan and colleagues, 2019)."], "why_null": "On GaN, this method put the conduction edge about 3 eV too low for MgO, and 1.5 eV too high for an oxide of Al and Ti, so it gives no barrier for electrons for insulators like those.", "against_photoemission": "This very pair wasn't compared. In the check's Al₂O₃ on 4H-SiC, the insulator's conduction edge over the channel's valence edge is 0.82 eV below one group's measured value, and the barrier for holes is 0.71 eV above one group's measured value. In the check's Al₂Hf₂O₇ on 4H-SiC, the insulator's conduction edge over the channel's valence edge is 0.24 eV below one group's measured value, and the barrier for holes is 1.01 eV above one group's measured value. Nitrogen moves the valence edge, and this design may miss by another amount.", "quench_ps": 13.8, "partly_crystallised": false, "strongest_bragg_peak_of_the_cations": 0.318, "barriers_ev": {"electrons": null, "holes": 1.878}, "r2scan_gap_at_one_k_point_ev": 1.787, "largest_force_left_ev_angstrom": 0.079, "structure_from_learned_potential": {"lattice_angstrom": [[9.228, 5.328, 0.0], [-9.228, 5.328, 0.0], [0.0, 0.0, 45.453]], "sites_fractional": [["Si", 0.0009, 0.5008, 0.6028], ["Si", 0.1688, 0.8372, 0.6039], ["Si", 0.0043, 0.0046, 0.6036], ["Si", 0.1663, 0.3366, 0.6029], ["Si", 0.3355, 0.6725, 0.6041], ["Si", 0.3361, 0.1752, 0.6039], ["Si", 0.5036, 0.5024, 0.6021], ["Si", 0.6692, 0.8351, 0.6023], ["Si", 0.5014, 0.005, 0.603], ["Si", 0.666, 0.3343, 0.6021], ["Si", 0.8327, 0.6696, 0.6026], ["Si", 0.8343, 0.1717, 0.6018], ["C", 0.1677, 0.6694, 0.59], ["C", 0.334, 0.0035, 0.5898], ["C", 0.1675, 0.1707, 0.5892], ["C", 0.3352, 0.5042, 0.5901], ["C", 0.5017, 0.8373, 0.5899], ["C", 0.5027, 0.3372, 0.5883], ["C", 0.668, 0.6694, 0.5884], ["C", 0.8359, 0.0035, 0.5896], ["C", 0.6668, 0.1687, 0.5886], ["C", 0.8346, 0.5025, 0.5896], ["C", 0.0017, 0.836, 0.5899], ["C", 0.0011, 0.3364, 0.5885], ["Si", 0.1669, 0.6672, 0.5479], ["Si", 0.3332, 0.0005, 0.5479], ["Si", 0.1667, 0.1673, 0.5477], ["Si", 0.3335, 0.5007, 0.5478], ["Si", 0.5, 0.8339, 0.5477], ["Si", 0.5003, 0.3338, 0.5472], ["Si", 0.6668, 0.6669, 0.5471], ["Si", 0.834, 0.0006, 0.5476], ["Si", 0.6662, 0.1667, 0.5471], ["Si", 0.8335, 0.5004, 0.5476], ["Si", 0.0005, 0.834, 0.5478], ["Si", 0.0003, 0.3338, 0.5472], ["C", 0.1667, 0.5, 0.5338], ["C", 0.3333, 0.8333, 0.5338], ["C", 0.1667, 1.0, 0.5338], ["C", 0.3333, 0.3333, 0.5338], ["C", 0.5, 0.6667, 0.5338], ["C", 0.5, 0.1667, 0.5338], ["C", 0.6667, 0.5, 0.5338], ["C", 0.8333, 0.8333, 0.5338], ["C", 0.6667, 1.0, 0.5338], ["C", 0.8333, 0.3333, 0.5338], ["C", 0.0, 0.6667, 0.5338], ["C", 0.0, 0.1667, 0.5338], ["Si", 0.1667, 0.5, 0.4921], ["Si", 0.3333, 0.8333, 0.4921], ["Si", 0.1667, 1.0, 0.4921], ["Si", 0.3333, 0.3333, 0.4921], ["Si", 0.5, 0.6667, 0.4921], ["Si", 0.5, 0.1667, 0.4921], ["Si", 0.6667, 0.5, 0.4921], ["Si", 0.8333, 0.8333, 0.4921], ["Si", 0.6667, 1.0, 0.4921], ["Si", 0.8333, 0.3333, 0.4921], ["Si", 0.0, 0.6667, 0.4921], ["Si", 0.0, 0.1667, 0.4921], ["C", 0.1667, 0.6667, 0.4782], ["C", 0.3333, 0.0, 0.4782], ["C", 0.1667, 0.1667, 0.4782], ["C", 0.3333, 0.5, 0.4782], ["C", 0.5, 0.8333, 0.4782], ["C", 0.5, 0.3333, 0.4782], ["C", 0.6667, 0.6667, 0.4782], ["C", 0.8333, 0.0, 0.4782], ["C", 0.6667, 0.1667, 0.4782], ["C", 0.8333, 0.5, 0.4782], ["C", 0.0, 0.8333, 0.4782], ["C", 0.0, 0.3333, 0.4782], ["Si", 0.1667, 0.6667, 0.4367], ["Si", 0.3333, 0.0, 0.4367], ["Si", 0.1667, 0.1667, 0.4367], ["Si", 0.3333, 0.5, 0.4367], ["Si", 0.5, 0.8333, 0.4367], ["Si", 0.5, 0.3333, 0.4367], ["Si", 0.6667, 0.6667, 0.4367], ["Si", 0.8333, 0.0, 0.4367], ["Si", 0.6667, 0.1667, 0.4367], ["Si", 0.8333, 0.5, 0.4367], ["Si", 0.0, 0.8333, 0.4367], ["Si", 0.0, 0.3333, 0.4367], ["C", 1.0, 0.5, 0.423], ["C", 0.1667, 0.8333, 0.423], ["C", 0.0, 0.0, 0.423], ["C", 0.1667, 0.3333, 0.423], ["C", 0.3333, 0.6667, 0.423], ["C", 0.3333, 0.1667, 0.423], ["C", 0.5, 0.5, 0.423], ["C", 0.6667, 0.8333, 0.423], ["C", 0.5, 1.0, 0.423], ["C", 0.6667, 0.3333, 0.423], ["C", 0.8333, 0.6667, 0.423], ["C", 0.8333, 0.1667, 0.423], ["Si", 1.0, 0.5, 0.3813], ["Si", 0.1667, 0.8333, 0.3813], ["Si", 0.0, 0.0, 0.3813], ["Si", 0.1667, 0.3333, 0.3813], ["Si", 0.3333, 0.6667, 0.3813], ["Si", 0.3333, 0.1667, 0.3813], ["Si", 0.5, 0.5, 0.3813], ["Si", 0.6667, 0.8333, 0.3813], ["Si", 0.5, 1.0, 0.3813], ["Si", 0.6667, 0.3333, 0.3813], ["Si", 0.8333, 0.6667, 0.3813], ["Si", 0.8333, 0.1667, 0.3813], ["C", 0.1667, 0.6667, 0.3675], ["C", 0.3333, 0.0, 0.3675], ["C", 0.1667, 0.1667, 0.3675], ["C", 0.3333, 0.5, 0.3675], ["C", 0.5, 0.8333, 0.3675], ["C", 0.5, 0.3333, 0.3675], ["C", 0.6667, 0.6667, 0.3675], ["C", 0.8333, 0.0, 0.3675], ["C", 0.6667, 0.1667, 0.3675], ["C", 0.8333, 0.5, 0.3675], ["C", 0.0, 0.8333, 0.3675], ["C", 0.0, 0.3333, 0.3675], ["H", 0.1667, 0.6667, 0.3439], ["H", 0.3333, 0.0, 0.3439], ["H", 0.1667, 0.1667, 0.3439], ["H", 0.3333, 0.5, 0.3439], ["H", 0.5, 0.8333, 0.3439], ["H", 0.5, 0.3333, 0.3439], ["H", 0.6667, 0.6667, 0.3439], ["H", 0.8333, 0.0, 0.3439], ["H", 0.6667, 0.1667, 0.3439], ["H", 0.8333, 0.5, 0.3439], ["H", 0.0, 0.8333, 0.3439], ["H", 0.0, 0.3333, 0.3439], ["Si", 0.9992, 0.5025, 0.9997], ["Si", 0.1661, 0.8355, 0.0001], ["Si", 0.0029, 0.0069, 0.9998], ["Si", 0.1661, 0.3382, 0.9995], ["Si", 0.3318, 0.6733, 0.9976], ["Si", 0.3374, 0.1727, 0.998], ["Si", 0.4996, 0.5031, 0.9992], ["Si", 0.6688, 0.838, 0.0075], ["Si", 0.5071, 0.0104, 0.9987], ["Si", 0.6688, 0.3377, 0.0004], ["Si", 0.8328, 0.6693, 0.9992], ["Si", 0.8387, 0.174, 0.9981], ["C", 0.1668, 0.6704, 0.0141], ["C", 0.3358, 0.0034, 0.0123], ["C", 0.1692, 0.1714, 0.0132], ["C", 0.3341, 0.5059, 0.0126], ["C", 0.5012, 0.839, 0.0126], ["C", 0.5016, 0.3379, 0.0136], ["C", 0.6669, 0.6692, 0.0139], ["C", 0.8363, 0.005, 0.0139], ["C", 0.6707, 0.1716, 0.0137], ["C", 0.8337, 0.5047, 0.0138], ["C", 0.9997, 0.8377, 0.013], ["C", 0.0014, 0.3374, 0.014], ["Si", 0.1666, 0.6667, 0.0552], ["Si", 0.334, 0.001, 0.0547], ["Si", 0.1676, 0.1676, 0.0549], ["Si", 0.3327, 0.5006, 0.0546], ["Si", 0.4991, 0.8342, 0.0557], ["Si", 0.4997, 0.3337, 0.0551], ["Si", 0.6666, 0.6661, 0.0561], ["Si", 0.8346, 0.0017, 0.0561], ["Si", 0.6676, 0.1679, 0.0551], ["Si", 0.8337, 0.5007, 0.0552], ["Si", 0.0003, 0.8339, 0.0551], ["Si", 0.0001, 0.3343, 0.0552], ["C", 0.1667, 0.5, 0.0691], ["C", 0.3333, 0.8333, 0.0691], ["C", 0.1667, 1.0, 0.0691], ["C", 0.3333, 0.3333, 0.0691], ["C", 0.5, 0.6667, 0.0691], ["C", 0.5, 0.1667, 0.0691], ["C", 0.6667, 0.5, 0.0691], ["C", 0.8333, 0.8333, 0.0691], ["C", 0.6667, 1.0, 0.0691], ["C", 0.8333, 0.3333, 0.0691], ["C", 0.0, 0.6667, 0.0691], ["C", 0.0, 0.1667, 0.0691], ["Si", 0.1667, 0.5, 0.1108], ["Si", 0.3333, 0.8333, 0.1108], ["Si", 0.1667, 1.0, 0.1108], ["Si", 0.3333, 0.3333, 0.1108], ["Si", 0.5, 0.6667, 0.1108], ["Si", 0.5, 0.1667, 0.1108], ["Si", 0.6667, 0.5, 0.1108], ["Si", 0.8333, 0.8333, 0.1108], ["Si", 0.6667, 1.0, 0.1108], ["Si", 0.8333, 0.3333, 0.1108], ["Si", 0.0, 0.6667, 0.1108], ["Si", 0.0, 0.1667, 0.1108], ["C", 0.1667, 0.6667, 0.1247], ["C", 0.3333, 0.0, 0.1247], ["C", 0.1667, 0.1667, 0.1247], ["C", 0.3333, 0.5, 0.1247], ["C", 0.5, 0.8333, 0.1247], ["C", 0.5, 0.3333, 0.1247], ["C", 0.6667, 0.6667, 0.1247], ["C", 0.8333, 0.0, 0.1247], ["C", 0.6667, 0.1667, 0.1247], ["C", 0.8333, 0.5, 0.1247], ["C", 0.0, 0.8333, 0.1247], ["C", 0.0, 0.3333, 0.1247], ["Si", 0.1667, 0.6667, 0.1662], ["Si", 0.3333, 0.0, 0.1662], ["Si", 0.1667, 0.1667, 0.1662], ["Si", 0.3333, 0.5, 0.1662], ["Si", 0.5, 0.8333, 0.1662], ["Si", 0.5, 0.3333, 0.1662], ["Si", 0.6667, 0.6667, 0.1662], ["Si", 0.8333, 0.0, 0.1662], ["Si", 0.6667, 0.1667, 0.1662], ["Si", 0.8333, 0.5, 0.1662], ["Si", 0.0, 0.8333, 0.1662], ["Si", 0.0, 0.3333, 0.1662], ["C", 1.0, 0.5, 0.1799], ["C", 0.1667, 0.8333, 0.1799], ["C", 0.0, 0.0, 0.1799], ["C", 0.1667, 0.3333, 0.1799], ["C", 0.3333, 0.6667, 0.1799], ["C", 0.3333, 0.1667, 0.1799], ["C", 0.5, 0.5, 0.1799], ["C", 0.6667, 0.8333, 0.1799], ["C", 0.5, 1.0, 0.1799], ["C", 0.6667, 0.3333, 0.1799], ["C", 0.8333, 0.6667, 0.1799], ["C", 0.8333, 0.1667, 0.1799], ["Si", 1.0, 0.5, 0.2216], ["Si", 0.1667, 0.8333, 0.2216], ["Si", 0.0, 0.0, 0.2216], ["Si", 0.1667, 0.3333, 0.2216], ["Si", 0.3333, 0.6667, 0.2216], ["Si", 0.3333, 0.1667, 0.2216], ["Si", 0.5, 0.5, 0.2216], ["Si", 0.6667, 0.8333, 0.2216], ["Si", 0.5, 1.0, 0.2216], ["Si", 0.6667, 0.3333, 0.2216], ["Si", 0.8333, 0.6667, 0.2216], ["Si", 0.8333, 0.1667, 0.2216], ["C", 0.1667, 0.6667, 0.2355], ["C", 0.3333, 0.0, 0.2355], ["C", 0.1667, 0.1667, 0.2355], ["C", 0.3333, 0.5, 0.2355], ["C", 0.5, 0.8333, 0.2355], ["C", 0.5, 0.3333, 0.2355], ["C", 0.6667, 0.6667, 0.2355], ["C", 0.8333, 0.0, 0.2355], ["C", 0.6667, 0.1667, 0.2355], ["C", 0.8333, 0.5, 0.2355], ["C", 0.0, 0.8333, 0.2355], ["C", 0.0, 0.3333, 0.2355], ["H", 0.1667, 0.6667, 0.259], ["H", 0.3333, 0.0, 0.259], ["H", 0.1667, 0.1667, 0.259], ["H", 0.3333, 0.5, 0.259], ["H", 0.5, 0.8333, 0.259], ["H", 0.5, 0.3333, 0.259], ["H", 0.6667, 0.6667, 0.259], ["H", 0.8333, 0.0, 0.259], ["H", 0.6667, 0.1667, 0.259], ["H", 0.8333, 0.5, 0.259], ["H", 0.0, 0.8333, 0.259], ["H", 0.0, 0.3333, 0.259], ["N", 0.3437, 0.1936, 0.6403], ["O", 0.8261, 0.3225, 0.6842], ["O", 0.1762, 0.4507, 0.7959], ["O", 0.4842, 0.3597, 0.9094], ["Al", 0.1221, 0.1177, 0.8212], ["Al", 0.2407, 0.4146, 0.833], ["Al", 0.0196, 0.1758, 0.9425], ["N", 0.8808, 0.4257, 0.803], ["Mg", 0.331, 0.6852, 0.811], ["Mg", 0.3395, 0.0269, 0.6606], ["Al", 0.8322, 0.2022, 0.8887], ["Mg", 0.839, 0.0035, 0.6626], ["Al", 0.6678, 0.1699, 0.6623], ["Al", 0.6299, 0.5177, 0.7622], ["Al", 0.7235, 0.0597, 0.764], ["N", 0.9001, 0.6752, 0.8461], ["O", 0.0315, 0.9367, 0.8007], ["Mg", 0.3274, 0.4358, 0.7725], ["N", 0.7227, 0.0748, 0.86], ["Mg", 0.9541, 0.6188, 0.73], ["Al", 0.5581, 0.0628, 0.8794], ["O", 0.8228, 0.6671, 0.639], ["O", 0.6749, 0.0267, 0.6829], ["Al", 0.2194, 0.8985, 0.7208], ["Al", 0.2119, 0.5895, 0.7199], ["Mg", 0.5231, 0.8384, 0.6654], ["Mg", 0.4804, 0.2801, 0.8275], ["O", 0.6619, 0.3899, 0.8513], ["O", 0.4905, 0.8808, 0.8941], ["O", 0.6623, 0.6678, 0.8886], ["Mg", 0.1689, 0.1824, 0.6654], ["O", 0.8115, 0.0061, 0.7401], ["O", 0.1419, 0.6966, 0.7995], ["Al", 0.1494, 0.6598, 0.9485], ["O", 0.658, 0.518, 0.8004], ["O", 0.5184, 0.665, 0.6828], ["Mg", 0.6587, 0.4871, 0.9404], ["O", 0.2317, 0.5718, 0.8471], ["O", 0.5325, 0.9386, 0.7644], ["O", 0.9937, 0.8266, 0.9027], ["Mg", 0.6889, 0.3369, 0.7123], ["Al", 0.7444, 0.3318, 0.7743], ["Mg", 0.6643, 0.8549, 0.8791], ["O", 0.1765, 0.1875, 0.9179], ["Mg", 0.334, 0.5079, 0.6629], ["Al", 0.0026, 0.3423, 0.6646], ["O", 0.9981, 0.4924, 0.6396], ["Al", 0.0593, 0.5151, 0.7843], ["O", 0.9981, 0.0132, 0.9634], ["O", 0.9304, 0.1408, 0.9069], ["O", 0.0666, 0.5336, 0.7455], ["O", 0.5225, 0.202, 0.6865], ["O", 0.5144, 0.5055, 0.6386], ["Al", 0.6943, 0.1908, 0.9471], ["O", 0.7796, 0.0998, 0.8001], ["O", 0.3554, 0.0469, 0.741], ["O", 0.656, 0.6749, 0.744], ["O", 0.476, 0.8781, 0.8254], ["O", 0.9846, 0.6613, 0.6883], ["Mg", 0.4842, 0.5248, 0.7138], ["Mg", 0.3985, 0.8913, 0.933], ["Al", 0.1741, 0.8668, 0.8938], ["O", 0.1571, 0.3445, 0.6394], ["Mg", 0.3391, 0.5087, 0.9445], ["O", 0.5072, 0.5103, 0.9636], ["O", 0.1546, 0.4955, 0.6857], ["O", 0.6728, 0.3331, 0.9641], ["O", 0.3481, 0.1775, 0.9629], ["O", 0.5085, 0.0142, 0.6401], ["O", 0.8321, 0.1832, 0.6381], ["O", 0.6534, 0.495, 0.6841], ["O", 0.0759, 0.8146, 0.748], ["Al", 0.6749, 0.9645, 0.8268], ["O", 0.3195, 0.0195, 0.9109], ["O", 0.2189, 0.8259, 0.8584], ["Al", 0.7859, 0.5085, 0.8249], ["O", 0.7502, 0.221, 0.7452], ["O", 0.3556, 0.3455, 0.6879], ["N", 0.6757, 0.2065, 0.9069], ["O", 0.5299, 0.0291, 0.9624], ["O", 0.1722, 0.8387, 0.6406], ["Al", 0.4827, 0.499, 0.8875], ["Mg", 0.8136, 0.8433, 0.7258], ["Mg", 0.3157, 0.6802, 0.885], ["O", 0.459, 0.3856, 0.7472], ["Mg", 0.0706, 0.6246, 0.8461], ["O", 0.6638, 0.3271, 0.6388], ["O", 0.4602, 0.6273, 0.7929], ["O", 0.0076, 0.0057, 0.6399], ["Mg", 0.8335, 0.5071, 0.6627], ["N", 0.3256, 0.6862, 0.9604], ["Mg", 0.3675, 0.2085, 0.7176], ["Al", 0.8368, 0.6778, 0.8854], ["O", 0.7578, 0.4703, 0.7474], ["O", 0.4566, 0.1063, 0.8533], ["Mg", 0.1547, 0.6684, 0.6657], ["Mg", 0.0741, 0.1411, 0.8815], ["Mg", 0.883, 0.2604, 0.831], ["O", 0.4234, 0.4618, 0.849], ["Al", 0.6746, 0.6703, 0.6644], ["O", 0.1938, 0.9996, 0.6925], ["Al", 0.3391, 0.1899, 0.9246], ["Mg", 0.5842, 0.6279, 0.8241], ["Mg", 0.0035, 0.8383, 0.667], ["O", 0.6739, 0.8283, 0.6385], ["O", 0.0761, 0.246, 0.8411], ["O", 0.0659, 0.0038, 0.8527], ["Mg", 0.9851, 0.8396, 0.9454], ["O", 0.1495, 0.8205, 0.9634], ["O", 0.0021, 0.5127, 0.964], ["O", 0.162, 0.3354, 0.9632], ["O", 0.8214, 0.6705, 0.9634], ["O", 0.2683, 0.7722, 0.7064], ["Al", 0.4974, 0.3413, 0.6626], ["O", 0.3072, 0.9757, 0.799], ["O", 0.9923, 0.1872, 0.6838], ["Mg", 0.8344, 0.1562, 0.7109], ["O", 0.3659, 0.5487, 0.9032], ["N", 0.8476, 0.1745, 0.9611], ["O", 0.7975, 0.5272, 0.9068], ["Al", 0.1273, 0.8518, 0.786], ["O", 0.567, 0.2205, 0.7879], ["O", 0.3373, 0.6818, 0.6406], ["O", 0.1885, 0.7214, 0.9117], ["O", 0.2848, 0.2654, 0.8082], ["O", 0.8245, 0.8252, 0.6845], ["O", 0.3491, 0.5741, 0.7371], ["Al", 0.9142, 0.85, 0.8339], ["Al", 0.4511, 0.0487, 0.7723], ["Al", 0.7411, 0.3772, 0.8847], ["O", 0.903, 0.3755, 0.8697], ["Mg", 0.5158, 0.7429, 0.7568], ["Al", 0.3586, 0.9451, 0.8349], ["N", 0.7342, 0.8337, 0.8346]]}, "structure_after_r2scan": {"lattice_angstrom": [[9.228, 5.328, 0.0], [-9.228, 5.328, 0.0], [0.0, 0.0, 45.453]], "sites_fractional": [["Si", 0.999, 0.497, 0.603], ["Si", 0.1667, 0.8328, 0.6039], ["Si", 0.0023, 0.0005, 0.6037], ["Si", 0.1641, 0.3326, 0.6028], ["Si", 0.3335, 0.6686, 0.6043], ["Si", 0.3341, 0.171, 0.604], ["Si", 0.502, 0.4989, 0.6022], ["Si", 0.6671, 0.8311, 0.6025], ["Si", 0.4997, 0.0009, 0.603], ["Si", 0.6643, 0.3308, 0.6023], ["Si", 0.8308, 0.6656, 0.6028], ["Si", 0.8326, 0.1682, 0.6019], ["C", 0.166, 0.6657, 0.59], ["C", 0.3324, 0.9998, 0.5899], ["C", 0.1657, 0.1671, 0.5892], ["C", 0.3335, 0.5007, 0.5903], ["C", 0.5001, 0.8337, 0.5899], ["C", 0.5011, 0.3339, 0.5884], ["C", 0.6663, 0.6661, 0.5884], ["C", 0.834, 0.0002, 0.5898], ["C", 0.6654, 0.1656, 0.5887], ["C", 0.8329, 0.499, 0.5897], ["C", 0.9998, 0.8323, 0.5899], ["C", 0.9993, 0.333, 0.5885], ["Si", 0.1666, 0.6666, 0.548], ["Si", 0.333, 0.9999, 0.5481], ["Si", 0.1664, 0.1667, 0.5478], ["Si", 0.3333, 0.5002, 0.548], ["Si", 0.4997, 0.8333, 0.5479], ["Si", 0.5001, 0.3333, 0.5474], ["Si", 0.6666, 0.6664, 0.5473], ["Si", 0.8337, 0.0001, 0.5478], ["Si", 0.666, 0.1663, 0.5473], ["Si", 0.8332, 0.4999, 0.5477], ["Si", 0.0002, 0.8333, 0.5479], ["Si", 1.0, 0.3332, 0.5473], ["C", 0.1667, 0.5, 0.5338], ["C", 0.3333, 0.8333, 0.5338], ["C", 0.1667, 1.0, 0.5338], ["C", 0.3333, 0.3333, 0.5338], ["C", 0.5, 0.6667, 0.5338], ["C", 0.5, 0.1667, 0.5338], ["C", 0.6667, 0.5, 0.5338], ["C", 0.8333, 0.8333, 0.5338], ["C", 0.6667, 1.0, 0.5338], ["C", 0.8333, 0.3333, 0.5338], ["C", 0.0, 0.6667, 0.5338], ["C", 0.0, 0.1667, 0.5338], ["Si", 0.1667, 0.5, 0.4921], ["Si", 0.3333, 0.8333, 0.4921], ["Si", 0.1667, 1.0, 0.4921], ["Si", 0.3333, 0.3333, 0.4921], ["Si", 0.5, 0.6667, 0.4921], ["Si", 0.5, 0.1667, 0.4921], ["Si", 0.6667, 0.5, 0.4921], ["Si", 0.8333, 0.8333, 0.4921], ["Si", 0.6667, 1.0, 0.4921], ["Si", 0.8333, 0.3333, 0.4921], ["Si", 0.0, 0.6667, 0.4921], ["Si", 0.0, 0.1667, 0.4921], ["C", 0.1667, 0.6667, 0.4782], ["C", 0.3333, 0.0, 0.4782], ["C", 0.1667, 0.1667, 0.4782], ["C", 0.3333, 0.5, 0.4782], ["C", 0.5, 0.8333, 0.4782], ["C", 0.5, 0.3333, 0.4782], ["C", 0.6667, 0.6667, 0.4782], ["C", 0.8333, 0.0, 0.4782], ["C", 0.6667, 0.1667, 0.4782], ["C", 0.8333, 0.5, 0.4782], ["C", 0.0, 0.8333, 0.4782], ["C", 0.0, 0.3333, 0.4782], ["Si", 0.1667, 0.6667, 0.4367], ["Si", 0.3333, 0.0, 0.4367], ["Si", 0.1667, 0.1667, 0.4367], ["Si", 0.3333, 0.5, 0.4367], ["Si", 0.5, 0.8333, 0.4367], ["Si", 0.5, 0.3333, 0.4367], ["Si", 0.6667, 0.6667, 0.4367], ["Si", 0.8333, 0.0, 0.4367], ["Si", 0.6667, 0.1667, 0.4367], ["Si", 0.8333, 0.5, 0.4367], ["Si", 0.0, 0.8333, 0.4367], ["Si", 0.0, 0.3333, 0.4367], ["C", 1.0, 0.5, 0.423], ["C", 0.1667, 0.8333, 0.423], ["C", 0.0, 0.0, 0.423], ["C", 0.1667, 0.3333, 0.423], ["C", 0.3333, 0.6667, 0.423], ["C", 0.3333, 0.1667, 0.423], ["C", 0.5, 0.5, 0.423], ["C", 0.6667, 0.8333, 0.423], ["C", 0.5, 1.0, 0.423], ["C", 0.6667, 0.3333, 0.423], ["C", 0.8333, 0.6667, 0.423], ["C", 0.8333, 0.1667, 0.423], ["Si", 1.0, 0.5, 0.3813], ["Si", 0.1667, 0.8333, 0.3813], ["Si", 0.0, 0.0, 0.3813], ["Si", 0.1667, 0.3333, 0.3813], ["Si", 0.3333, 0.6667, 0.3813], ["Si", 0.3333, 0.1667, 0.3813], ["Si", 0.5, 0.5, 0.3813], ["Si", 0.6667, 0.8333, 0.3813], ["Si", 0.5, 1.0, 0.3813], ["Si", 0.6667, 0.3333, 0.3813], ["Si", 0.8333, 0.6667, 0.3813], ["Si", 0.8333, 0.1667, 0.3813], ["C", 0.1667, 0.6667, 0.3675], ["C", 0.3333, 0.0, 0.3675], ["C", 0.1667, 0.1667, 0.3675], ["C", 0.3333, 0.5, 0.3675], ["C", 0.5, 0.8333, 0.3675], ["C", 0.5, 0.3333, 0.3675], ["C", 0.6667, 0.6667, 0.3675], ["C", 0.8333, 0.0, 0.3675], ["C", 0.6667, 0.1667, 0.3675], ["C", 0.8333, 0.5, 0.3675], ["C", 0.0, 0.8333, 0.3675], ["C", 0.0, 0.3333, 0.3675], ["H", 0.1667, 0.6667, 0.3439], ["H", 0.3333, 0.0, 0.3439], ["H", 0.1667, 0.1667, 0.3439], ["H", 0.3333, 0.5, 0.3439], ["H", 0.5, 0.8333, 0.3439], ["H", 0.5, 0.3333, 0.3439], ["H", 0.6667, 0.6667, 0.3439], ["H", 0.8333, 0.0, 0.3439], ["H", 0.6667, 0.1667, 0.3439], ["H", 0.8333, 0.5, 0.3439], ["H", 0.0, 0.8333, 0.3439], ["H", 0.0, 0.3333, 0.3439], ["Si", 0.9977, 0.4982, 0.9999], ["Si", 0.1645, 0.8312, 0.0002], ["Si", 0.001, 0.0019, 0.0001], ["Si", 0.1642, 0.333, 0.9994], ["Si", 0.331, 0.6692, 0.9978], ["Si", 0.3354, 0.168, 0.998], ["Si", 0.4987, 0.4992, 0.9992], ["Si", 0.6677, 0.8345, 0.0074], ["Si", 0.5051, 0.0057, 0.9988], ["Si", 0.6672, 0.3329, 0.0001], ["Si", 0.8309, 0.665, 0.9991], ["Si", 0.837, 0.1694, 0.9981], ["C", 0.1656, 0.6666, 0.0142], ["C", 0.3341, 0.9994, 0.0123], ["C", 0.1678, 0.1674, 0.0132], ["C", 0.3327, 0.5014, 0.0125], ["C", 0.5001, 0.8353, 0.0129], ["C", 0.5005, 0.3339, 0.0134], ["C", 0.6656, 0.666, 0.014], ["C", 0.835, 0.0016, 0.0141], ["C", 0.669, 0.1677, 0.0138], ["C", 0.8321, 0.5004, 0.0137], ["C", 0.9984, 0.8336, 0.0132], ["C", 0.0003, 0.3337, 0.014], ["Si", 0.1663, 0.6661, 0.0552], ["Si", 0.3337, 0.0003, 0.0546], ["Si", 0.1674, 0.167, 0.0548], ["Si", 0.3323, 0.4997, 0.0545], ["Si", 0.4992, 0.8336, 0.0557], ["Si", 0.4995, 0.333, 0.0548], ["Si", 0.6665, 0.6658, 0.056], ["Si", 0.8342, 0.0011, 0.056], ["Si", 0.6674, 0.1674, 0.055], ["Si", 0.8334, 0.5001, 0.0551], ["Si", 1.0, 0.8332, 0.055], ["Si", 0.9999, 0.3337, 0.0551], ["C", 0.1667, 0.5, 0.0691], ["C", 0.3333, 0.8333, 0.0691], ["C", 0.1667, 1.0, 0.0691], ["C", 0.3333, 0.3333, 0.0691], ["C", 0.5, 0.6667, 0.0691], ["C", 0.5, 0.1667, 0.0691], ["C", 0.6667, 0.5, 0.0691], ["C", 0.8333, 0.8333, 0.0691], ["C", 0.6667, 1.0, 0.0691], ["C", 0.8333, 0.3333, 0.0691], ["C", 0.0, 0.6667, 0.0691], ["C", 0.0, 0.1667, 0.0691], ["Si", 0.1667, 0.5, 0.1108], ["Si", 0.3333, 0.8333, 0.1108], ["Si", 0.1667, 1.0, 0.1108], ["Si", 0.3333, 0.3333, 0.1108], ["Si", 0.5, 0.6667, 0.1108], ["Si", 0.5, 0.1667, 0.1108], ["Si", 0.6667, 0.5, 0.1108], ["Si", 0.8333, 0.8333, 0.1108], ["Si", 0.6667, 1.0, 0.1108], ["Si", 0.8333, 0.3333, 0.1108], ["Si", 0.0, 0.6667, 0.1108], ["Si", 0.0, 0.1667, 0.1108], ["C", 0.1667, 0.6667, 0.1247], ["C", 0.3333, 0.0, 0.1247], ["C", 0.1667, 0.1667, 0.1247], ["C", 0.3333, 0.5, 0.1247], ["C", 0.5, 0.8333, 0.1247], ["C", 0.5, 0.3333, 0.1247], ["C", 0.6667, 0.6667, 0.1247], ["C", 0.8333, 0.0, 0.1247], ["C", 0.6667, 0.1667, 0.1247], ["C", 0.8333, 0.5, 0.1247], ["C", 0.0, 0.8333, 0.1247], ["C", 0.0, 0.3333, 0.1247], ["Si", 0.1667, 0.6667, 0.1662], ["Si", 0.3333, 0.0, 0.1662], ["Si", 0.1667, 0.1667, 0.1662], ["Si", 0.3333, 0.5, 0.1662], ["Si", 0.5, 0.8333, 0.1662], ["Si", 0.5, 0.3333, 0.1662], ["Si", 0.6667, 0.6667, 0.1662], ["Si", 0.8333, 0.0, 0.1662], ["Si", 0.6667, 0.1667, 0.1662], ["Si", 0.8333, 0.5, 0.1662], ["Si", 0.0, 0.8333, 0.1662], ["Si", 0.0, 0.3333, 0.1662], ["C", 1.0, 0.5, 0.1799], ["C", 0.1667, 0.8333, 0.1799], ["C", 0.0, 0.0, 0.1799], ["C", 0.1667, 0.3333, 0.1799], ["C", 0.3333, 0.6667, 0.1799], ["C", 0.3333, 0.1667, 0.1799], ["C", 0.5, 0.5, 0.1799], ["C", 0.6667, 0.8333, 0.1799], ["C", 0.5, 1.0, 0.1799], ["C", 0.6667, 0.3333, 0.1799], ["C", 0.8333, 0.6667, 0.1799], ["C", 0.8333, 0.1667, 0.1799], ["Si", 1.0, 0.5, 0.2216], ["Si", 0.1667, 0.8333, 0.2216], ["Si", 0.0, 0.0, 0.2216], ["Si", 0.1667, 0.3333, 0.2216], ["Si", 0.3333, 0.6667, 0.2216], ["Si", 0.3333, 0.1667, 0.2216], ["Si", 0.5, 0.5, 0.2216], ["Si", 0.6667, 0.8333, 0.2216], ["Si", 0.5, 1.0, 0.2216], ["Si", 0.6667, 0.3333, 0.2216], ["Si", 0.8333, 0.6667, 0.2216], ["Si", 0.8333, 0.1667, 0.2216], ["C", 0.1667, 0.6667, 0.2355], ["C", 0.3333, 0.0, 0.2355], ["C", 0.1667, 0.1667, 0.2355], ["C", 0.3333, 0.5, 0.2355], ["C", 0.5, 0.8333, 0.2355], ["C", 0.5, 0.3333, 0.2355], ["C", 0.6667, 0.6667, 0.2355], ["C", 0.8333, 0.0, 0.2355], ["C", 0.6667, 0.1667, 0.2355], ["C", 0.8333, 0.5, 0.2355], ["C", 0.0, 0.8333, 0.2355], ["C", 0.0, 0.3333, 0.2355], ["H", 0.1667, 0.6667, 0.259], ["H", 0.3333, 0.0, 0.259], ["H", 0.1667, 0.1667, 0.259], ["H", 0.3333, 0.5, 0.259], ["H", 0.5, 0.8333, 0.259], ["H", 0.5, 0.3333, 0.259], ["H", 0.6667, 0.6667, 0.259], ["H", 0.8333, 0.0, 0.259], ["H", 0.6667, 0.1667, 0.259], ["H", 0.8333, 0.5, 0.259], ["H", 0.0, 0.8333, 0.259], ["H", 0.0, 0.3333, 0.259], ["N", 0.341, 0.1867, 0.6405], ["O", 0.8233, 0.3148, 0.6844], ["O", 0.1696, 0.4273, 0.796], ["O", 0.4762, 0.3438, 0.9097], ["Al", 0.1175, 0.0949, 0.8216], ["Al", 0.2336, 0.392, 0.8334], ["Al", 0.0152, 0.1648, 0.9426], ["N", 0.875, 0.4049, 0.8031], ["Mg", 0.3234, 0.6587, 0.8113], ["Mg", 0.3365, 0.0186, 0.6604], ["Al", 0.8255, 0.1831, 0.8885], ["Mg", 0.8356, 0.9949, 0.6625], ["Al", 0.6652, 0.162, 0.6623], ["Al", 0.6261, 0.5018, 0.7621], ["Al", 0.7202, 0.0415, 0.7638], ["N", 0.8933, 0.6524, 0.8466], ["O", 0.0278, 0.9146, 0.801], ["Mg", 0.3216, 0.4141, 0.7724], ["N", 0.7176, 0.054, 0.86], ["Mg", 0.9506, 0.6022, 0.7299], ["Al", 0.5536, 0.0421, 0.8791], ["O", 0.8198, 0.6601, 0.6392], ["O", 0.6725, 0.019, 0.683], ["Al", 0.216, 0.8833, 0.7208], ["Al", 0.2077, 0.574, 0.7199], ["Mg", 0.5191, 0.8299, 0.6659], ["Mg", 0.4744, 0.2497, 0.8265], ["O", 0.6533, 0.3671, 0.8508], ["O", 0.4858, 0.8623, 0.8944], ["O", 0.6557, 0.6485, 0.8898], ["Mg", 0.1657, 0.1758, 0.6649], ["O", 0.8148, 0.9959, 0.7399], ["O", 0.1354, 0.6735, 0.7996], ["Al", 0.1478, 0.6529, 0.949], ["O", 0.6574, 0.502, 0.8001], ["O", 0.5152, 0.6561, 0.6834], ["Mg", 0.6545, 0.4786, 0.9403], ["O", 0.2218, 0.5477, 0.8474], ["O", 0.5293, 0.9197, 0.764], ["O", 0.9869, 0.8083, 0.9026], ["Mg", 0.6836, 0.3213, 0.7127], ["Al", 0.7384, 0.3137, 0.7743], ["Mg", 0.6602, 0.8366, 0.8796], ["O", 0.1681, 0.1697, 0.918], ["Mg", 0.3313, 0.5, 0.6628], ["Al", 0.9987, 0.3333, 0.6644], ["O", 0.9952, 0.4863, 0.6396], ["Al", 0.0531, 0.4924, 0.7842], ["O", 0.9944, 0.0046, 0.9638], ["O", 0.9216, 0.121, 0.9073], ["O", 0.0611, 0.5141, 0.7454], ["O", 0.5198, 0.192, 0.6863], ["O", 0.5124, 0.5001, 0.6388], ["Al", 0.6902, 0.1812, 0.9469], ["O", 0.7729, 0.0771, 0.8001], ["O", 0.3534, 0.0319, 0.7406], ["O", 0.6514, 0.6591, 0.744], ["O", 0.4702, 0.8506, 0.8261], ["O", 0.9818, 0.6525, 0.6884], ["Mg", 0.4816, 0.5115, 0.7137], ["Mg", 0.398, 0.8792, 0.933], ["Al", 0.168, 0.8497, 0.8934], ["O", 0.1539, 0.3378, 0.6393], ["Mg", 0.3363, 0.5018, 0.9448], ["O", 0.5058, 0.5057, 0.9636], ["O", 0.1508, 0.4846, 0.6855], ["O", 0.6702, 0.3253, 0.9639], ["O", 0.3437, 0.1688, 0.963], ["O", 0.5072, 0.009, 0.64], ["O", 0.8301, 0.1787, 0.6383], ["O", 0.6492, 0.4864, 0.6842], ["O", 0.0753, 0.7969, 0.7482], ["Al", 0.67, 0.9417, 0.827], ["O", 0.3109, 0.0033, 0.9111], ["O", 0.2129, 0.8024, 0.8585], ["Al", 0.78, 0.487, 0.825], ["O", 0.7452, 0.2037, 0.7455], ["O", 0.3521, 0.3348, 0.6879], ["N", 0.6683, 0.1872, 0.9066], ["O", 0.5272, 0.0207, 0.9626], ["O", 0.1688, 0.8315, 0.6406], ["Al", 0.4738, 0.4821, 0.8879], ["Mg", 0.8061, 0.8282, 0.7256], ["Mg", 0.3079, 0.6633, 0.8848], ["O", 0.4562, 0.3692, 0.747], ["Mg", 0.0616, 0.5994, 0.8462], ["O", 0.6607, 0.3215, 0.639], ["O", 0.4543, 0.6032, 0.7931], ["O", 0.0048, 0.999, 0.64], ["Mg", 0.8302, 0.4993, 0.663], ["N", 0.3247, 0.6807, 0.9607], ["Mg", 0.3622, 0.1921, 0.7169], ["Al", 0.8303, 0.658, 0.8856], ["O", 0.7537, 0.454, 0.7475], ["O", 0.4502, 0.0803, 0.8528], ["Mg", 0.152, 0.6595, 0.6657], ["Mg", 0.0631, 0.1157, 0.8818], ["Mg", 0.8757, 0.2377, 0.8308], ["O", 0.4155, 0.4457, 0.8496], ["Al", 0.6707, 0.6616, 0.6645], ["O", 0.1909, 0.9874, 0.6929], ["Al", 0.3318, 0.1742, 0.9246], ["Mg", 0.5791, 0.606, 0.8244], ["Mg", 0.9997, 0.8289, 0.6669], ["O", 0.6696, 0.8217, 0.6387], ["O", 0.07, 0.222, 0.8413], ["O", 0.0611, 0.9808, 0.8531], ["Mg", 0.9831, 0.8324, 0.9452], ["O", 0.1457, 0.8127, 0.9637], ["O", 0.0009, 0.5059, 0.9642], ["O", 0.1584, 0.3268, 0.9631], ["O", 0.8188, 0.6648, 0.9634], ["O", 0.2653, 0.7572, 0.7065], ["Al", 0.4953, 0.3332, 0.6625], ["O", 0.3042, 0.9514, 0.7986], ["O", 0.9897, 0.1788, 0.6837], ["Mg", 0.8329, 0.1453, 0.7112], ["O", 0.3596, 0.5348, 0.9036], ["N", 0.8441, 0.1662, 0.9611], ["O", 0.7902, 0.5068, 0.9067], ["Al", 0.1238, 0.8297, 0.7862], ["O", 0.5615, 0.1998, 0.7879], ["O", 0.3347, 0.6752, 0.6408], ["O", 0.1828, 0.7063, 0.9119], ["O", 0.2811, 0.2417, 0.809], ["O", 0.8206, 0.8162, 0.6843], ["O", 0.3426, 0.5552, 0.7372], ["Al", 0.9095, 0.8271, 0.8341], ["Al", 0.4469, 0.0291, 0.7718], ["Al", 0.7329, 0.3572, 0.8844], ["O", 0.8951, 0.3554, 0.8696], ["Mg", 0.5087, 0.7218, 0.7575], ["Al", 0.353, 0.9184, 0.8346], ["N", 0.7304, 0.8122, 0.8354]]}, "definitions": "The barrier for holes is the channel's valence edge less the insulator's, and that for electrons is the insulator's conduction edge less the channel's. By our own rule, the glass's valence edge passes over one filled level for every 20 anions, which in oxides usually puts it 0.2 to 0.7 eV under the highest, and with nitrogen can put it further. Its conduction edge passes over up to as many empty levels that are spread over fewer than ten atoms.", "run_times": ["r²SCAN and HSE06 on the channel's crystal (8 atoms): 8 s on 16 vCPUs (Intel Xeon).", "melt, quench and vibrations of the glass with PET-MAD, 6 runs (127 atoms): 1,495 to 3,050 s each on 4 vCPUs (AMD EPYC, Intel Xeon).", "r²SCAN relaxation of the glass in the DFT code, 6 runs (127 atoms): 108 to 503 s each on 16 vCPUs (Intel Xeon).", "levels of the glass in the DFT code, once with HSE06 and twice with dielectric-dependent PBE0, 6 runs (127 atoms): 316 to 411 s each on 16 vCPUs (Intel Xeon).", "melt and quench of the insulator on the channel with PET-MAD, 10 runs (302 atoms): 860 to 1,791 s each on 16 vCPUs (AMD EPYC, Intel Xeon).", "r²SCAN relaxation of the stack in the DFT code, 10 runs (398 atoms): 168 to 480 s each on 16 vCPUs (Intel Xeon)."]}